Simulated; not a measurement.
{"formula": "La5Sn2O12", "space_group": "C2/m", "property": "Bader charges", "method": {"name": "r²SCAN, with Bader's analysis of the density", "program": "our DFT code", "known_error": "In our tests on over 100 crystals, our DFT code's and VASP's mean charges of an element differed by 0.01 e in the median, and by about 0.3 e at most, in perchlorates, where our DFT code's match a calculation with all the electrons."}, "notes": ["Sites are numbered by element in the order of the structure's list, and are given only where an element's atoms differ by 0.05 e or more.", "A Bader charge is not an oxidation state: in a salt it's usually smaller, and in an alloy it also counts how the atoms share the space.", "Our own script averages the atoms' charges, and gives any maximum of the density on a bond between two like atoms of a non-metal or metalloid to those atoms.", "Electrons between the atoms, as in an electride, count as an atom's unless the density has a maximum there.", "The values leave out spin–orbit coupling.", "The remaining notes are on the crystal's structure and ground state.", "Without a U, r²SCAN can turn an insulating oxide or halide with moments into a metal.", "r²SCAN can give a metal moments that are too large, or that the real one lacks, and can choose the wrong order."], "values": {"mean_charges_e": {"La": 2.17, "Sn": 2.52, "O": -1.32}, "charges_of_unlike_sites_e": {"La1": 2.21, "La2": 2.18, "La3": 2.14}, "mean_basin_volumes_Å3": {"La": 19.0, "Sn": 9.9, "O": 15.5}}, "structure": {"cell": {"a": 13.099, "b": 6.216, "c": 7.751, "beta": 107.09}, "sites": [["La", "2a", 0, 0, 0], ["La", "4i", 0.3027, 0, 0.6605], ["La", "4i", 0.3055, 0, 0.1428], ["Sn", "4h", 0, 0.2431, 0.5], ["O", "4i", -0.0001, 0, 0.682], ["O", "4i", 0.4986, 0, 0.6788], ["O", "8j", 0.1556, 0.2482, 0.0757], ["O", "8j", 0.1632, 0.2655, 0.5834]], "relaxed_in": "r²SCAN", "starting_structure": "a calculated one from the Alexandria database"}, "ground_state": {"method": "r²SCAN", "program": "our DFT code", "energy_above_hull_meV_per_atom": 64, "magnetic_order": "ferromagnetic"}, "run_times": {"this_property": ["Our DFT code, r²SCAN single point with Bader charges (19 atoms, 300 k-points, spin-polarised): 82 s on 16 vCPUs (AMD EPYC)."]}}